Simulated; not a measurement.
{"formula": "La6NiSb2", "space_group": "P-62m", "property": "orbital make-up of the electronic states", "method": {"name": "r²SCAN+rVV10, with Löwdin's projections of the states", "program": "our DFT code", "known_error": "In our tests on 61 crystals, our DFT code and VASP agreed within 0.05 eV on a centre and 1 point on a share nine times in ten, but another choice of orbitals often changes a share by 10 to 60% of itself, and typically moves a centre by 0.1 eV, or by 0.3 for an early metal's d and 0.7 for a metal's p."}, "notes": ["Our DFT code projects the states on free atoms' orbitals, made orthogonal by Löwdin's method, and our own script averages over energy, so counts and shares are approximate.", "A shell's centre is the mean energy of the middle 80% of its filled states, over all its element's atoms, and its marks are the means around their 10% and 90% points. Its count includes its share of the bonds, so a formally empty shell has one too.", "Energies are from the Fermi level, and states are counted down to −12 eV, or −17 for La 5d, Sb 5s and Sb 5p. A shell may have gaps between its marks, so its centre is a mean and needn't be a level. Weight in a distant band can pull a mark far out, and the centre too.", "Densities of states are of both spins, and are converged to about 5%, except beside narrow peaks and in dips. Those at the Fermi level are averaged over about 0.1 eV, so beside a steep edge they take in its tail.", "The rest of the states lies in shells that aren't named, such as most elements' outer s, or in no orbital, as between the atoms. Most metals' empty p shells aren't projected on, so their neighbours' counts and shares take in part of that weight.", "The d shell of La is wide enough to take in part of the neighbours' states, so its weight in the filled states and at the Fermi level can be too high.", "The f shell of La is empty in the free atom, so its count is mixed in from other states, and its weight in the filled states and at the Fermi level depends much on the projection.", "These states are calculated without spin–orbit coupling, which would split Sb 5p.", "The remaining notes are on the crystal's structure and ground state.", "r²SCAN+rVV10 can give a metal moments that are too large, or that the real one lacks, and can choose the wrong order."], "caution": "The crystal's structure or ground state is in some doubt; see the notes after the results.", "structure": {"cell": {"a": 8.695, "c": 4.217}, "sites": [["La", "3f", 0.4169, 0, 0], ["La", "3g", 0.7658, 0, 0.5], ["Ni", "1a", 0, 0, 0], ["Sb", "2d", "1/3", "2/3", 0.5]], "relaxed_in": "r²SCAN+rVV10", "starting_structure": "a calculated one from the Alexandria database"}, "values": {"filled_shells": {"La 5d": {"electrons_per_atom": 2.3, "centre_eV": -1.55, "lower_mark_eV": -4.3, "upper_mark_eV": -0.2}, "La 4f": {"electrons_per_atom": 0.1, "centre_eV": -1.25, "lower_mark_eV": -2.9, "upper_mark_eV": -0.2}, "Ni 3d": {"electrons_per_atom": 8.8, "centre_eV": -1.94, "lower_mark_eV": -2.3, "upper_mark_eV": -1.4}, "Sb 5s": {"electrons_per_atom": 1.5, "centre_eV": -9.26, "lower_mark_eV": -9.5, "upper_mark_eV": -8.7}, "Sb 5p": {"electrons_per_atom": 3.6, "centre_eV": -2.6, "lower_mark_eV": -3.4, "upper_mark_eV": -1.4}}, "states_at_the_fermi_level_per_eV_per_atom": 0.83, "mean_states_per_eV_per_atom_in_ranges_from_the_fermi_level": {"−1.5 to 0 eV": 0.77, "−0.3 to 0 eV": 0.91, "0 to 0.3 eV": 1.01, "0 to 1.5 eV": 1.15}, "shares_at_the_fermi_level_percent": {"La 5d": 74, "La 4f": 7, "Sb 5p": 4, "Ni 3d": 3, "the rest": 11}, "states_at_the_fermi_level_per_eV_per_atom_of_its_element": {"La 5d": 0.92, "La 4f": 0.092, "Ni 3d": 0.25, "Sb 5s": 0.016, "Sb 5p": 0.13}}, "ground_state": {"method": "r²SCAN+rVV10", "program": "our DFT code", "energy_above_hull_meV_per_atom": 38, "magnetic_order": "ferrimagnetic", "kind_of_order_is_decided_in_this_method": false}, "notes_on_the_results": {"notes": ["Within 1.5 eV of the Fermi level the density of states, per eV and atom and averaged over about 0.1 eV, is highest (1.83) at the upper end of that range. Within 1.5 eV of the Fermi level it is lowest (0.21) at −1.35 eV.", "The remaining notes are on the crystal's structure and ground state.", "The magnetic order is undecided, since the lowest states are too close to rank with confidence.", "In its magnetic order, a distortion strains the crystal by up to 0.4% and shifts atoms by up to 0.03 Å, which is averaged out in the structure that is given."]}, "run_times": {"this_property": ["Our DFT code, r²SCAN+rVV10 single point with density of states, 2 runs (9 atoms, 225 k-points, 1,296-point k-mesh for the density of states, spin-polarised): 3.0 to 6.0 min each on 16 vCPUs (AMD EPYC)."]}}